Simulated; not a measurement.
{"formula": "PtPuBr6", "space_group": "C2/m", "property": "effective masses", "method": {"name": "r²SCAN+rVV10 without spin–orbit coupling or phonons, as the bare bands' conductivity masses, averaged over each edge's carriers at 300 K", "program": "The DFT code and BoltzTraP2 26.3.1", "known_error": "We have no test on magnets or on bands as narrow as its electrons', whose masses depend strongly on the functional, and whose real carriers often hop as small polarons."}, "notes": ["A carrier's mass is the harmonic mean over directions.", "The distance to the next band is the least at one k-point, among the states within 0.1 eV of the edge.", "The moments are held in their order, which a real crystal may have lost at 300 K. Another order, even of nearly the same energy, can halve or double a heavy mass.", "Values are capped at 50 mₑ. A heavier mass is only rough, and the interpolation's noise can make it far too light.", "In reality an actinide's 5f bands are much changed by spin–orbit coupling and by correlation, which are left out, so the figures for any edge that is made of them are only a rough guide.", "The remaining notes are on the crystal's structure and ground state.", "A partly filled 5f shell has several states in r²SCAN, and a calculation can end in one that is up to 0.1 eV per atom above the lowest, with another gap and another ranking of the magnetic orders.", "r²SCAN puts the filled 5f levels of plutonium too high and the empty ones too low, so the real gap may be much wider than r²SCAN's, as it was by 1.5 to 2 eV in our tests of three dioxides.", "r²SCAN+rVV10 can choose the wrong magnetic order, or give one to a crystal that really has none."], "caution": "Some of these results are doubtful; see the notes after them.", "values": {"electron_mass_mₑ": 5.0, "electron_masses_by_direction_mₑ": {"at 8° from [10−1]": 1.9, "at 8° from [101]": 20, "along b": 36}, "electron_density_of_states_mass_mₑ": 9.0, "effective_density_of_conduction_states_at_300_K_per_cm3": 6.8e+20, "distance_to_the_next_conduction_band_of_its_spin_eV": 0.1, "hole_mass_mₑ": 1.9, "hole_masses_by_direction_mₑ": {"along [10−1]": 0.67, "along [101]": 30, "along b": "over 50"}, "hole_density_of_states_mass_mₑ": 13, "effective_density_of_valence_states_at_300_K_per_cm3": 1.1e+21, "distance_to_the_next_valence_band_of_its_spin_eV": 0.02}, "structure": {"cell": {"a": 6.956, "b": 11.077, "c": 7.01, "beta": 112.71}, "sites": [["Pt", "2a", 0, 0, 0], ["Pu", "2d", 0, 0.5, 0.5], ["Br", "4i", 0.2746, 0, 0.7354], ["Br", "8j", 0.2087, 0.1632, 0.2234]], "relaxed_in": "r²SCAN+rVV10", "starting_structure": "a calculated one from the Alexandria database"}, "ground_state": {"method": "r²SCAN+rVV10", "program": "dft", "energy_above_hull_meV_per_atom": 88, "magnetic_order": "antiferromagnetic"}, "notes_on_the_results": {"notes": ["Holes: 0.67 mₑ along [10−1], 30.0 along [101] and 67 along b, with a harmonic mean of 1.94. Their density-of-states mass, with all bands and valleys, is 12.8 mₑ. At the edge's own wavevector, the next band of its spin lies 0.28 eV lower. Among the states within 0.1 eV of the edge, that vertical distance falls to about 0.02 eV.", "The gap of these bands, 0.64 eV, is well under HSE06's, 1.16, so their edges may be other states than the real ones, or have other shapes.", "The magnetic cell is twice as large as the crystal's primitive cell. That folds the bands, so the next band can be the same one, brought from another wavevector.", "A check of the slopes at some points suggests that the interpolation makes the holes about 11% too light.", "The remaining notes are on the crystal's structure and ground state.", "The ground state's moments on plutonium are the spins alone, without the orbital moments that spin–orbit coupling brings. The real moments on plutonium, and their order, may be quite different, or they may vanish."]}, "run_times": {"this_property": ["r²SCAN+rVV10 single point with band energies, 7 runs (16 atoms, 96 k-points, spin-polarised): from 85 s (bands at 39 k-points) to 4.7 min (bands at 265 k-points) on 16 vCPUs (Intel Xeon), summing to 21 min.", "BoltzTraP2, band interpolation and Boltzmann transport (16 atoms, 16 bands, 796 irreducible k-points): 32 s on 4 vCPUs (AMD EPYC).", "Together these used 5.7 vCPU-hours."]}}